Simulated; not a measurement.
{"formula": "SrC2O4·H2O", "space_group": "P-1", "property": "refractive index and optical absorption", "method": {"name": "r²SCAN by independent particles, moved to HSE06's gap, without excitons, local fields, phonons or spin–orbit coupling", "program": "dft", "known_error": "In our tests on 54 crystals with direct gaps over 1.2 eV, it missed the refractive index measured below the gap by 3% on average, while Abbe numbers were about a quarter too high, and absorption near the edge was often only half the measured."}, "notes": ["Local fields, which are strong in a molecule or a molecular ion, would lower the index most along its bonds, and can halve the birefringence, though they hardly changed a carbonate's.", "Coordinates of k are in the reciprocal axes of the conventional cell.", "The remaining notes are on the crystal's structure and ground state.", "The gap in r²SCAN is typically 20 to 30% too narrow, by our tests."], "structure": {"cell": {"a": 6.501, "b": 6.518, "c": 6.522, "alpha": 77.93, "beta": 70.53, "gamma": 71.35}, "sites": [["Sr", "2i", 0.192, 0.1885, 0.4804], ["H", "2i", 0.283, 0.3131, 0.9918], ["H", "2i", 0.3262, 0.513, 0.0543], ["C", "2i", 0.0647, 0.0637, 0.0331], ["C", "2i", 0.3954, 0.6032, 0.5032], ["O", "2i", 0.0716, 0.0261, 0.2275], ["O", "2i", 0.1515, 0.1946, 0.8856], ["O", "2i", 0.2151, 0.572, 0.502], ["O", "2i", 0.3538, 0.357, 0.0824], ["O", "2i", 0.425, 0.7826, 0.5094]], "relaxed_in": "r²SCAN", "starting_structure": "a calculated one from the Materials Cloud three-dimensional crystals database, as copied in the data set Massive Atomic Diversity"}, "values": {"refractive_index_at_long_wavelengths": 1.56, "electronic_permittivity": 2.42, "refractive_index_at_589_nm": 1.57, "refractive_index_at_589_nm_by_polarisation": {"at 56° from a": 1.47, "at 17° from c": 1.58, "at 31° from b": 1.66}, "birefringence_at_long_wavelengths": 0.175, "birefringence_at_589_nm": 0.185, "abbe_number": 54, "onset_of_direct_absorption_at_1_per_μm_eV": 5.47, "onset_above_band_gap_eV": 0.13, "onset_of_direct_absorption_at_10_per_μm_eV": 6.59, "direct_absorption_at_589_nm_per_μm": 0, "efficiency_of_an_ideal_solar_cell_0.5_μm_thick_by_direct_absorption_percent": 0.0}, "ground_state": {"method": "r²SCAN", "program": "dft", "energy_above_hull_meV_per_atom": 56, "magnetic_order": "none"}, "notes_on_the_results": {"notes": ["Every transition is moved up by 1.33 eV, which makes the least direct gap 5.33 eV, as in HSE06. That is also its band gap.", "The transition across r²SCAN's least direct gap, at the zone-boundary point k = (0.5, 0, 0.5), is weak: its Kane energy 2|p|²/m is 0.06 eV, as a mean over polarisations. The first transition at that point whose mean Kane energy is 1 eV or more lies 1.86 eV higher.", "Some polarisation reaches 1 per μm at 5.39 eV, and at 5.75 eV all of them do, a spread of 0.36 eV. The first polarisation lies at 17° from c and the last at 21° from b, 89° apart. In between, the strongest absorption falls back to 1.8 per μm, at 5.68 eV.", "Up to 12 eV, the mean ε₂, smoothed, has peaks of 0.26 at 5.9 eV, 3.2 at 7.0 eV, 2.8 at 9.5 eV and 1.8 at 10.3 eV.", "The onsets share the error of HSE06's gap. In our tests on crystals other than halides to which it gave 4 to 6 eV, HSE06 missed 14 measured band gaps by 0.4 eV on average, nearly always too narrow, and 28 edges of absorption by as much, either way."]}, "run_times": {"this_property": ["HSE06 single point with band energies (20 atoms, 3×3×3 k-mesh, bands at 8 k-points): 17 s on 16 vCPUs (AMD EPYC).", "r²SCAN single point with independent-particle optics, 2 runs (20 atoms, 80 k-points): 10 s (1 k-point for the optics, 44 empty bands) and 1.8 min (66 empty bands) on 16 vCPUs (AMD EPYC).", "Together these used 35 vCPU-minutes."]}}